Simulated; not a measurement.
{"formula": "Si3N4", "space_group": "Fd-3m", "property": "sound speeds, the Debye temperature, and rough estimates of the thermal conductivity", "method": {"name": "Christoffel's equation for sound, starting from the crystal as relaxed in OFR2", "program": "VASP 6.6.1", "run_in": "OFR2", "by_quantity": ["Debye temperature, longitudinal speed of sound, transverse speed of sound: OFR2, from the elastic constants"], "in_general": "The elastic constants, from strained cells in the ground state's own method, give the speeds and the Debye temperature. Cahill's model gives the conductivity of a glass, and Slack's formula a rough one for the crystal, with no scattering calculated and the anharmonicity guessed from Poisson's ratio. In our test on 51 measured crystals, with r²SCAN's elastic constants, Slack's was typically off by a factor of 2.6, either way. The ground state's own program gives the stresses. Our own scripts fit the elastic constants to them, and apply the published formulas."}, "values": {"longitudinal_sound_speed_of_a_polycrystal_in_km/s": 12.69, "shear_sound_speed_of_a_polycrystal_in_km/s": 8.0, "Debye_mean_of_the_sound_speeds_in_km/s": 8.71, "highest_sound_speed_in_any_direction_in_km/s": 13.68, "lowest_sound_speed_in_any_direction_in_km/s": 6.56, "acoustic_impedance_of_a_polycrystal_in_MRayl": 50.6, "Debye_temperature_from_the_elastic_constants_in_K": 1279, "least_lattice_thermal_conductivity_at_300_K_by_Cahill's_model_in_W/(m_K)": 1.83, "lattice_thermal_conductivity_at_300_K_by_Slack's_formula_in_W/(m_K)": 116.8}, "structure": {"origin_choice": 2, "cell": {"a": 7.762}, "sites": [["Si", "8a", 0.125, 0.125, 0.125], ["Si", "16d", 0.5, 0.5, 0.5], ["N", "32e", 0.2575, 0.2575, 0.2575]], "relaxed_in": "OFR2", "starting_structure": "a calculated one from the Open Quantum Materials Database"}, "notes_on_the_results": {"notes": ["Sound, from the elastic constants by VASP's OFR2: in a polycrystal 12.69 km/s lengthwise and 8.00 in shear, from a bulk modulus of 302 GPa, a shear modulus of 255 GPa and a density of 3.99 g/cm³. Its acoustic impedance is 50.6 MRayl.", "The three waves' speeds in km/s are 11.54, 9.13 and 9.13 along a. Over all directions they range from 6.56 to 13.68.", "Debye temperature: 1279 K, from a mean speed of 8.71 km/s, which is over the single crystal's directions and weights the slowest waves most.", "Cahill's model gives 1.83 W/(m K) at 300 K for the conductivity that its lattice would have as a glass, which is roughly the least that it could have.", "Slack's formula gives 120 W/(m K) at 300 K, for 14 atoms in the primitive cell and a Grüneisen parameter of 1.18, which is only guessed from Poisson's ratio, 0.17. No scattering of phonons was calculated."]}, "run_times": {"this_calculation": ["The learned potential PET-OMat, finite-difference Hessian to precondition DFT's relaxation, 2 runs (14 atoms): 14 s each on 4 vCPUs (AMD EPYC).", "VASP, OFR2 relaxation in a fixed cell for the elastic constants, 2 runs (14 atoms, 6×6×6 k-mesh, 3 steps): 93 s to 2.0 min each on 16 vCPUs.", "Together these used 59 vCPU-minutes."]}}